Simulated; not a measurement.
{"formula": "Li3ScI6", "space_group": "C2", "property": "spin–orbit splittings at the band edges", "method": {"name": "r²SCAN with spin–orbit coupling", "program": "dft", "known_error": "In our tests on 11 semiconductors with no atom heavier than tellurium, r²SCAN's split-off energies were typically 5% under the measured ones (in Carrier and Wei, arXiv:cond-mat/0403409), while its gaps are usually too narrow, and its spin splittings have had only one test against measurement (Sakano et al., arXiv:1205.3005)."}, "notes": ["The bands, and so the gap, were made self-consistent with spin–orbit coupling, with no atom moved.", "Coordinates of k are in the reciprocal axes of the conventional cell.", "The remaining notes are on the crystal's structure and ground state.", "The gap of a halide in r²SCAN+rVV10 is typically 25 to 35% too narrow, by our tests.", "With spin–orbit coupling a gap in r²SCAN+rVV10 is usually too narrow, so it needn't be nearer the real one than the gap without."], "caution": "Some of these results are doubtful; see the notes after them.", "structure": {"cell": {"a": 7.272, "b": 12.541, "c": 7.289, "beta": 109.19}, "sites": [["Li", "2a", 0, 0, 0], ["Li", "2a", 0, 0.3429, 0], ["Li", "2b", 0, 0.5143, 0.5], ["Sc", "2a", 0, 0.6711, 0], ["I", "4c", 0.2396, 0.5081, 0.2487], ["I", "4c", 0.244, 0.8337, 0.2419], ["I", "4c", 0.253, 0.1685, 0.2393]], "relaxed_in": "r²SCAN+rVV10", "starting_structure": "a calculated one, made by putting other elements into a structure from the Materials Project or the Crystallography Open Database and relaxing it with the learned potential PET-OMat"}, "values": {"r²SCAN_gap_without_the_coupling_eV": 2.59, "r²SCAN_gap_with_the_coupling_eV": 2.26, "valence_top_at": "Γ", "conduction_bottom_at": "zone-boundary point k = (0.5, 0.5, −0.5)", "valence_spin_splitting_meV": 0, "valence_spin_splitting_coefficient_α_eV_Å": "under 0.05", "conduction_spin_splitting_meV": 0, "conduction_spin_splitting_coefficient_α_eV_Å": "under 0.05"}, "ground_state": {"method": "r²SCAN+rVV10", "program": "dft", "energy_above_hull_meV_per_atom": 6, "magnetic_order": "none"}, "notes_on_the_results": {"notes": ["Without the coupling, the valence edge at Γ has three levels within 26 meV. With it, the second pair of levels there lies 16 meV lower than the first, and the third 513 meV lower. The closest fit to one threefold level has a split-off energy of 504 meV. That doesn't count as a value, since without the coupling another level lies 336 meV lower, and the coupling here may be strong enough to mingle the two.", "Without the coupling, the conduction edge at the zone-boundary point k = (0.5, 0.5, −0.5) has three levels within 257 meV. With it, the second pair of levels there lies 142 meV higher than the first, and the third 264 meV higher. The closest fit to one threefold level has a split-off energy of 55 meV. That doesn't count as a value, since unrelated levels can fit an energy so far under their spread by chance.", "Spins at the valence edge: the band's two branches lie within 1 meV of each other. Near Γ they have no splitting that is linear in k, or one with a coefficient under 0.05 eV Å. The fit gives about 0.034, which is too small to be resolved here.", "Spins at the conduction edge: the band's two branches lie within 1 meV of each other. Near the zone-boundary point k = (0.5, 0.5, −0.5) they have no splitting that is linear in k, or one with a coefficient under 0.05 eV Å. The fit gives about 0.016, which is too small to be resolved here."]}, "run_times": {"this_property": ["r²SCAN single point, 2 runs (10 atoms): 21 s (32 k-points) and 32 s (5×5×5 k-mesh) on 4 vCPUs (Intel Xeon).", "r²SCAN single point with band energies (10 atoms, 32 k-points, bands at 79 k-points): 14 s on 16 vCPUs (Intel Xeon).", "r²SCAN single point with band energies, 2 runs (10 atoms, 32 k-points): 30 s (bands at 17 k-points) and 35 s (bands at 46 k-points) on 4 vCPUs (Intel Xeon).", "r²SCAN+SOC single point with band energies (10 atoms, 32 k-points, with a search for the band edges over many further k-points): 56 s on 16 vCPUs (Intel Xeon).", "Together these used 27 vCPU-minutes."]}}